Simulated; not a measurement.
{"series": "Core levels after adsorption of the compounds MI4 on bare Mo(110)", "what_changes": "the central atom M", "about": "These values are gathered from the members' own records, and the series may have further members that aren't given here. A pair of members is compared in the methods that have both. The methods disagree on it if two put it in opposite orders, each by more than any stated margin, and it's otherwise too close to tell if one is within that margin. Signs are counted likewise. A percentage is null where the mean size is within the margin. Agreement between methods doesn't show that they're right.", "quantities": [{"quantity": "shift of the named atom's line from the free molecule's, in eV", "methods_and_checks": ["Plane-wave PAW DFT in VASP 6.6.1, as the difference of total energies with and without a core hole, corrected on a surface for the hole's periodic images. Each functional takes the same structure, which r²SCAN+rVV10 in our DFT code relaxed, mostly from a learned potential's proposal. Each element's binding energies are tied to one measured line, so the functionals' agreement on their size shows little, and it's their changes between members that test them. The runs have a frozen core, and on our test molecules r²SCAN's 2p shifts of Al, Si, P and S were on average 6 to 7% larger than all-electron PySCF's, by up to 0.6 eV, and some metals' were off by as large a share or more. A small shift whose initial- and final-state parts nearly cancel can be off by a larger one. A member with unlike atoms of an element gives the sort that its note names. Unless the quantity names an element, that atom can be of another element from one member to the next, as the one that binds comes first. Outside metals each face has its own zero, its vacuum level, so a change of binding energy between faces includes that of their potentials, and spectra wouldn't show it as it stands. Members can differ in their site and coverage, and their own records have the known errors."], "members": [{"member": "TiI4", "note": "The runs have no spin, and for such a Ti cases with and without spin compare poorly.", "RPBE": -4.45, "PBEsol": -4.18}, {"member": "HfI4", "note": "4f7/2 of Hf in HfI4, bonded to 4 I, and to 4 Mo of the surface; counted from free HfI4's Hf bonded to 4 I; its own record has a doubt; its sort is unchecked against measurements", "r²SCAN": -3.56, "RPBE": -3.43, "PBEsol": -3.21}]}, {"quantity": "I 3d5/2 binding energy from the Fermi level, in eV", "methods_and_checks": ["Plane-wave PAW DFT in VASP 6.6.1, as the difference of total energies with and without a core hole, corrected on a surface for the hole's periodic images. Each functional takes the same structure, which r²SCAN+rVV10 in our DFT code relaxed, mostly from a learned potential's proposal. Each element's binding energies are tied to one measured line, so the functionals' agreement on their size shows little, and it's their changes between members that test them. The runs have a frozen core, and on our test molecules r²SCAN's 2p shifts of Al, Si, P and S were on average 6 to 7% larger than all-electron PySCF's, by up to 0.6 eV, and some metals' were off by as large a share or more. A small shift whose initial- and final-state parts nearly cancel can be off by a larger one. A member with unlike atoms of an element gives the sort that its note names. Unless the quantity names an element, that atom can be of another element from one member to the next, as the one that binds comes first. Outside metals each face has its own zero, its vacuum level, so a change of binding energy between faces includes that of their potentials, and spectra wouldn't show it as it stands. Members can differ in their site and coverage, and their own records have the known errors."], "members": [{"member": "TiI4", "note": "", "r²SCAN": 620.39, "RPBE": 620.42, "PBEsol": 620.41}, {"member": "HfI4", "note": "3d5/2 of I in HfI4, bonded to Hf, and to 3 Mo of the surface; its own record has a doubt; its sort is unchecked against measurements", "r²SCAN": 620.55, "RPBE": 620.56, "PBEsol": 620.54}], "agreement": {"margin": 0.1, "all methods": {"on_each_member's_sign": {"agree": 2, "disagree": 0}, "on_each_pair's_order": {"agree": 1, "disagree": 0}}, "RPBE against r²SCAN": {"on_each_member's_sign": {"agree": 2, "disagree": 0}, "on_each_pair's_order": {"agree": 1, "disagree": 0}, "mean_difference": 0.02, "mean_absolute_difference_as_percent_of_the_mean_size": 0.0, "mean_absolute_difference_in_changes_between_members_as_percent_of_their_mean_size": 12.5}, "PBEsol against r²SCAN": {"on_each_member's_sign": {"agree": 2, "disagree": 0}, "on_each_pair's_order": {"agree": 1, "disagree": 0}, "mean_difference": 0.005, "mean_absolute_difference_as_percent_of_the_mean_size": 0.0, "mean_absolute_difference_in_changes_between_members_as_percent_of_their_mean_size": 18.7}}}, {"quantity": "shift from the substrate's own line, of a surface atom that the species has changed, in eV", "methods_and_checks": ["Plane-wave PAW DFT in VASP 6.6.1, as the difference of total energies with and without a core hole, corrected on a surface for the hole's periodic images. Each functional takes the same structure, which r²SCAN+rVV10 in our DFT code relaxed, mostly from a learned potential's proposal. Each element's binding energies are tied to one measured line, so the functionals' agreement on their size shows little, and it's their changes between members that test them. The runs have a frozen core, and on our test molecules r²SCAN's 2p shifts of Al, Si, P and S were on average 6 to 7% larger than all-electron PySCF's, by up to 0.6 eV, and some metals' were off by as large a share or more. A small shift whose initial- and final-state parts nearly cancel can be off by a larger one. A member with unlike atoms of an element gives the sort that its note names. Unless the quantity names an element, that atom can be of another element from one member to the next, as the one that binds comes first. Outside metals each face has its own zero, its vacuum level, so a change of binding energy between faces includes that of their potentials, and spectra wouldn't show it as it stands. Members can differ in their site and coverage, and their own records have the known errors."], "members": [{"member": "TiI4", "note": "3d5/2 of surface Mo bonded to 10 Mo, and to Ti and I of the species; the mean of 2 at -0.41 and 2 at -0.11 in r²SCAN; its own record has a doubt; its sort is unchecked against measurements", "r²SCAN": -0.26, "RPBE": -0.26, "PBEsol": -0.25}, {"member": "HfI4", "note": "3d5/2 of surface Mo bonded to 10 Mo, and to Hf and I of the species; its own record has a doubt; its sort is unchecked against measurements", "r²SCAN": -0.25, "RPBE": -0.25, "PBEsol": -0.25}], "agreement": {"margin": 0.1, "all methods": {"on_each_member's_sign": {"agree": 2, "disagree": 0}, "on_each_pair's_order": {"agree": 0, "disagree": 0, "too_close_to_tell": 1}}, "RPBE against r²SCAN": {"on_each_member's_sign": {"agree": 2, "disagree": 0}, "on_each_pair's_order": {"agree": 0, "disagree": 0, "too_close_to_tell": 1}, "mean_difference": 0.0, "mean_absolute_difference_as_percent_of_the_mean_size": 0.0, "mean_absolute_difference_in_changes_between_members_as_percent_of_their_mean_size": null}, "PBEsol against r²SCAN": {"on_each_member's_sign": {"agree": 2, "disagree": 0}, "on_each_pair's_order": {"agree": 0, "disagree": 0, "too_close_to_tell": 1}, "mean_difference": 0.005, "mean_absolute_difference_as_percent_of_the_mean_size": 2.0, "mean_absolute_difference_in_changes_between_members_as_percent_of_their_mean_size": null}}}]}